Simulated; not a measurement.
{"formula": "Mg3MnTe4", "space_group": "P-4m2", "property": "pair of antisites", "of": {"defect": "Mg and Mn on each other's sites", "charge": 0}, "method": {"name": "r²SCAN+rVV10 supercell, relaxed in a fixed cell", "program": "dft", "known_error": "It wasn't checked against measurement; in our tests larger cells changed it by up to 0.52 eV, and may change it by more where the two atoms aren't neighbours or leave their sites."}, "notes": ["Two nearby atoms of unlike elements, from among Mg, Mn and Te, were exchanged in an antiferromagnetic supercell of 64 atoms that repeats every 12.8 Å, and all atoms were relaxed in the fixed cell.", "Only the neutral defect was calculated, though in a crystal with a gap a charged one may cost less.", "An element's sites are numbered in the order in which the structure lists them.", "The values leave out spin–orbit coupling.", "The remaining notes are on the crystal's structure and ground state.", "Without a U, the gap in r²SCAN+rVV10 of a compound with moments on an open d shell can be several times too narrow.", "With spin–orbit coupling a gap in r²SCAN+rVV10 is usually too narrow, so it needn't be nearer the real one than the gap without.", "r²SCAN+rVV10 can choose the wrong magnetic order, or give one to a crystal that really has none."], "structure": {"cell": {"a": 4.525, "c": 12.804}, "sites": [["Mg", "1a", 0, 0, 0], ["Mg", "2f", 0.5, 0.5, 0.2535], ["Mn", "1d", 0, 0, 0.5], ["Te", "2g", 0, 0.5, 0.1268], ["Te", "2g", 0, 0.5, 0.6194]], "relaxed_in": "r²SCAN+rVV10", "starting_structure": "a calculated one from the Materials Project"}, "values": {"energy_to_exchange_two_nearby_atoms_eV": 0.04}, "ground_state": {"method": "r²SCAN+rVV10", "program": "dft", "energy_above_hull_meV_per_atom": 10, "magnetic_order": "antiferromagnetic"}, "notes_on_the_results": {"notes": ["The cheapest pair that stays exchanged is Mg2–Mn (4.49 Å), whose exchange takes 0.04 eV.", "The mean distance to the atoms that were nearest to each site goes from 2.79 to 2.73 Å with Mn on Mg2's site (4 Te) and from 2.73 to 2.79 Å with Mg on Mn's site (4 Te).", "The exchanged atoms' moments: Mn +4.4 μB, against +4.4 on its own site. Each is counted in a sphere whose size follows the atom's shortest bond, so part of a change can come from that. The crystal's gap in r²SCAN+rVV10 is 2.59 eV, and the swap leaves no level deep in it, and no free electrons or holes.", "A learned potential (PET-OMat) gave DFT its first guesses, and found no other low minimum by pushing the atoms around this pair, leaving aside any in which it goes back. Also relaxed: Mg1–Mn (6.40 Å), 0.03 eV higher; Mg1–Te1 (5.31 Å) from a pushed guess, 6.61 eV higher; Mn–Te2 (5.28 Å) from a pushed guess, 6.61 eV higher; Mg2–Te1 (5.37 Å) from its first guess, 6.62 eV higher; Mg2–Te2 (5.31 Å) from its first guess, 6.71 eV higher; Mg2–Te1 (5.37 Å) from a pushed guess, 6.79 eV higher; Mg1–Te1 (5.31 Å) from its first guess, 6.94 eV higher; Mg2–Te2 (5.31 Å) from a pushed guess, 6.96 eV higher; Mg2–Te1 (5.31 Å), 7.11 eV higher; Mn–Te2 (5.28 Å) from its first guess, 7.60 eV higher. Mn–Te2 (2.73 Å), Mg2–Te2 (2.79 Å), Mg1–Te1 (2.78 Å), Mg2–Te1 (2.78 Å) and Mg2–Te2 (5.20 Å) don't count, since on relaxing one of the two atoms goes back to its own site. Further pairs were relaxed only with that potential, which puts Mn–Te1 (5.29 Å) and Mg1–Te2 (5.37 Å) higher, though it can misrank them."]}, "run_times": {"this_property": ["The learned potential PET-OMat, relaxations of a supercell with an antisite pair, 2 runs (64 atoms): 72 s (8 defect positions) and 2.4 min (6 defect positions) on 16 vCPUs (AMD EPYC).", "r²SCAN+rVV10 relaxation in a fixed cell, 19 runs (64 atoms, 4 k-points, spin-polarised): from 61 s (4 steps) to 7.6 min (25 steps) on 16 vCPUs (AMD EPYC), summing to 70 min.", "r²SCAN+rVV10 single point, 11 runs (64 atoms, spin-polarised): from 39 s (4 k-points) to 3.2 min (12 k-points) on 16 vCPUs (AMD EPYC), summing to 20 min.", "r²SCAN+rVV10 single point, 2 runs (16 atoms, spin-polarised): 23 s (16 k-points) and 53 s (48 k-points) on 4 vCPUs (AMD EPYC).", "Together these used 25 vCPU-hours.", "Its runs, timed or not, include those on the perfect crystal."]}}